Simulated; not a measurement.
{"formula": "Rb2NaTlF6", "space_group": "Fm-3m", "property": "elastic stiffness", "method": {"name": "r²SCAN, from the stresses under strains of about 1% with the atoms relaxed, at 0 K", "program": "dft", "known_error": "In our tests of r²SCAN on semiconductors and insulators without moments, the bulk modulus was typically 6% from the measured one (167 crystals), and the shear modulus 4%, mostly too high (57)."}, "notes": ["The constants are the independent ones, in Voigt's notation.", "The first three moduli are a polycrystal's, as Hill's means of Reuss's and Voigt's bounds, and they give the sound speeds and the Debye temperature. The hydrostatic bulk modulus is a single crystal's, in the limit of zero pressure. The minimum conductivity is Cahill's estimate of what vibrations alone would carry in the same solid fully disordered, at high temperature, and isn't the crystal's.", "An elastically stable crystal can still have unstable vibrations.", "The values leave out spin–orbit coupling.", "The remaining notes are on the crystal's structure and ground state.", "The gap of a halide in r²SCAN is typically 25 to 35% too narrow, by our tests."], "values": {"bulk_modulus_GPa": 42.4, "shear_modulus_GPa": 22.3, "young_modulus_GPa": 56.9, "poisson_ratio": 0.28, "elastically_stable": true, "elastic_constants_GPa": {"C11": 83.3, "C12": 21.9, "C44": 17.9}, "density_g_per_cm3": 5.01, "hydrostatic_bulk_modulus_GPa": 42.4, "bulk_modulus_bounds_GPa": [42.4, 42.4], "shear_modulus_bounds_GPa": [21.5, 23.0], "universal_anisotropy_index": 0.35, "bulk_over_shear_modulus": 1.9, "young_moduli_along_x_y_z_GPa": [74.2, 74.2, 74.2], "linear_compressibilities_along_x_y_z_per_TPa": [7.87, 7.87, 7.87], "longitudinal_sound_speed_km_per_s": 3.8, "transverse_sound_speed_km_per_s": 2.11, "mean_sound_speed_km_per_s": 2.35, "debye_temperature_K": 272, "minimum_lattice_thermal_conductivity_W_per_m_K": 0.67}, "structure": {"cell": {"a": 8.793}, "sites": [["Rb", "8c", 0.25, 0.25, 0.25], ["Na", "4a", 0, 0, 0], ["Tl", "4b", 0.5, 0.5, 0.5], ["F", "24e", 0.2542, 0, 0]], "relaxed_in": "r²SCAN", "starting_structure": "a calculated one from the Materials Project"}, "ground_state": {"method": "r²SCAN", "program": "dft", "energy_above_hull_meV_per_atom": 0, "magnetic_order": "none"}, "run_times": {"this_property": ["r²SCAN relaxation in a fixed cell for the elastic constants, 2 runs (10 atoms, 5×5×5 k-mesh, 3 steps): 18 to 28 s each on 4 vCPUs (Intel Xeon)."]}}